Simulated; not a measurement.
{"material": "amorphous Zn₄₃Al₃₃Sn₂₄ oxide", "family": "amorphous oxide semiconductors", "design": {"base": "Zn", "second": "Al", "second_percent": 33, "third": "Sn", "third_percent": 24, "fourth": null, "fourth_percent": 0}, "nominal_atomic_percent": {"Al": 13.72, "O": 58.42, "Sn": 9.98, "Zn": 17.88}, "method": "One cell of this glass, which learned potentials quenched from the melt and DFT then relaxed. One cell's values scatter about the glass's. Springs kept the hot anions from pairing. So fast a quench leaves more disorder than a real glass has, and the composition may really crystallise or unmix. VASP then calculated the cells in r²SCAN+rVV10 at one k-point, without spin. A cell counts as relaxed if no force is over 0.15 eV/Å. A learned potential proposes how the ions follow a strain or a field, and directions in which it slides are pinned. That can leave one cell's modulus a fifth too high. The moduli are Voigt's averages, an upper bound. Neighbours are counted within 1.32 times the cation's usual distance to its three nearest anions, and their means are over the cations. The mean bond length averages each kind of bond's median. The formation energy is from the elements' crystals and molecules, whose runs had their own cutoff and k-meshes, with no correction. The electrons' responses are plain r²SCAN's. The spectrum is of independent electrons on a finer mesh, with the empty bands raised by HSE06's shift. Tauc's line is fitted where α is 30,000 to 200,000 per cm, and no gap is given where it ends well below the cells' lowest transitions. The index is at 633 nm, from ε∞ in a finite field, with that spectrum's dispersion.", "check_against_measurements": {"summary": "Against measurements on dense films and bulk glasses of oxides and oxynitrides, this method's mean error, and its root-mean-square error in a change, were: density 1% low and 5% (45 cases); Young's modulus 18% low and 21% (29 cases); index 1% high and 3% (34 cases); dielectric constant κ 3% low and 37% (76 cases); Tauc gap 13% low and 23% (31 cases, and 1 with no value). Over amorphous materials of all sorts, they were 1% high and 2% for 50 bond lengths, and 1% high and 13% for 53 coordination numbers. No formation energy or thermal conductivity was compared.", "properties": {"density": {"bar": "met", "least_change_taken_as_resolved": "12%"}, "Young's modulus": {"bar": "missed, with an error in a change of 21% (23% among films), against a bar of 11% and 64% for predicting no change", "least_change_taken_as_resolved": "26%"}, "refractive index": {"bar": "missed, with an error in a change of 4.1% among films, against a bar of 3.5% and 19% for predicting no change", "least_change_taken_as_resolved": "7%"}, "dielectric constant κ": {"bar": "missed, with an error in a change of 37% (45% among films), against a bar of 15% and 90% for predicting no change", "least_change_taken_as_resolved": "57%"}, "mean bond length": {"bar": "missed, with an error in a change of 2.7% among films, against a bar of 2% and 22% for predicting no change", "least_change_taken_as_resolved": "4%"}, "mean coordination number": {"bar": "missed, with an error in a change of 13% (15% among films), against a bar of 10% and 69% for predicting no change", "least_change_taken_as_resolved": "17%"}}}, "atoms_in_the_cell": {"Al": 14, "O": 59, "Sn": 10, "Zn": 18}, "density_g_per_cm3": 5.118, "youngs_modulus_gpa": 132.568, "mean_coordination": 4.929, "mean_bond_length_angstrom": 1.967, "formation_energy_ev_per_atom": -2.179, "static_dielectric_constant": 12.47, "refractive_index": 1.896, "bulk_modulus_gpa": 111.795, "shear_modulus_gpa": 50.895, "electronic_dielectric_constant": 3.482, "hse06_gap_between_levels_at_gamma_ev": 3.193, "failures": [], "structure_from_the_learned_potential": {"cubic_cell_side_angstrom": 10.632, "positions_angstrom": {"Al": [[9.68, 1.768, 4.989], [1.291, 0.668, 1.326], [3.365, 4.584, 7.206], [5.392, 2.7, 8.308], [5.623, 5.406, 10.241], [1.295, 3.688, 1.838], [2.274, 7.907, 6.6], [5.711, 8.146, 5.272], [8.579, 9.356, 6.114], [9.72, 10.313, 10.339], [6.838, 10.489, 8.804], [7.074, 7.437, 8.121], [7.053, 2.102, 3.267], [2.123, 2.933, 4.272]], "O": [[2.136, 10.074, 2.519], [10.206, 1.172, 0.827], [7.235, 2.972, 8.004], [9.067, 8.689, 0.019], [1.706, 9.605, 5.797], [6.008, 0.662, 3.567], [8.275, 0.483, 9.62], [5.545, 1.048, 9.303], [5.565, 5.855, 1.313], [5.83, 7.438, 6.856], [2.524, 7.32, 4.923], [1.726, 2.08, 2.421], [8.989, 3.662, 10.356], [0.364, 7.926, 2.81], [3.651, 3.21, 8.447], [7.874, 5.718, 7.225], [2.064, 1.022, 7.68], [7.025, 6.36, 9.65], [0.755, 9.786, 0.427], [6.254, 8.842, 9.018], [2.249, 1.122, 10.383], [3.318, 9.004, 0.135], [5.693, 3.723, 9.936], [5.306, 6.995, 3.993], [2.136, 4.448, 3.164], [3.31, 1.581, 4.627], [1.045, 6.903, 10.473], [9.554, 8.034, 5.257], [7.191, 3.652, 2.326], [10.223, 4.035, 2.285], [10.601, 9.951, 8.755], [7.166, 9.171, 4.99], [7.385, 10.597, 7.094], [0.675, 2.426, 5.071], [8.838, 1.853, 3.46], [9.825, 5.94, 8.805], [0.798, 7.496, 7.499], [5.262, 4.143, 6.891], [4.671, 0.962, 1.361], [7.772, 5.156, 4.608], [2.928, 4.147, 5.506], [7.329, 1.395, 1.452], [1.6, 4.424, 7.956], [8.077, 6.625, 2.323], [10.601, 5.334, 5.535], [3.133, 9.118, 7.795], [8.602, 8.211, 7.585], [9.607, 0.182, 5.734], [3.224, 6.404, 7.382], [1.402, 3.849, 0.102], [10.583, 2.322, 8.215], [4.887, 1.367, 6.763], [4.872, 4.459, 3.69], [9.052, 3.127, 5.936], [6.6, 2.494, 5.009], [4.317, 6.541, 9.836], [6.167, 8.642, 1.36], [3.085, 7.06, 2.15], [4.648, 9.632, 5.396]], "Sn": [[9.74, 6.628, 6.745], [3.241, 0.173, 6.334], [1.815, 2.641, 9.063], [6.543, 5.489, 3.054], [6.212, 0.38, 5.541], [8.969, 2.64, 1.463], [7.272, 4.043, 6.244], [4.565, 7.62, 0.92], [1.587, 8.227, 1.29], [3.416, 5.864, 3.938]], "Zn": [[6.26, 10.418, 1.843], [8.138, 4.837, 9.041], [0.263, 3.707, 6.654], [9.262, 7.485, 3.473], [0.181, 0.469, 7.229], [4.671, 3.09, 5.188], [8.792, 2.173, 8.863], [3.617, 0.698, 2.927], [9.603, 4.559, 4.089], [10.189, 7.941, 9.25], [1.843, 6.253, 8.808], [7.72, 7.612, 0.682], [4.51, 7.844, 8.311], [4.05, 0.225, 10.34], [1.878, 9.966, 9.148], [5.87, 2.288, 0.511], [1.366, 8.918, 4.092], [10.588, 5.054, 10.312]]}}, "structure_relaxed_by_dft": {"cubic_cell_side_angstrom": 10.614, "positions_angstrom": {"Al": [[9.662, 1.771, 4.982], [1.287, 0.663, 1.324], [3.371, 4.582, 7.191], [5.387, 2.686, 8.285], [5.594, 5.391, 10.217], [1.298, 3.68, 1.837], [2.277, 7.899, 6.595], [5.699, 8.136, 5.253], [8.567, 9.344, 6.117], [9.698, 10.296, 10.328], [6.829, 10.459, 8.802], [7.072, 7.406, 8.095], [7.042, 2.097, 3.257], [2.119, 2.923, 4.264]], "O": [[2.116, 10.054, 2.522], [10.188, 1.167, 0.832], [7.228, 2.966, 7.979], [9.045, 8.671, 0.022], [1.694, 9.607, 5.802], [5.995, 0.662, 3.564], [8.255, 0.483, 9.618], [5.536, 1.038, 9.284], [5.543, 5.844, 1.305], [5.827, 7.425, 6.834], [2.521, 7.328, 4.914], [1.732, 2.072, 2.424], [8.982, 3.655, 10.335], [0.34, 7.905, 2.817], [3.655, 3.201, 8.427], [7.867, 5.725, 7.2], [2.074, 1.028, 7.669], [6.998, 6.333, 9.619], [0.743, 9.763, 0.431], [6.246, 8.81, 9.007], [2.244, 1.111, 10.368], [3.296, 8.989, 0.123], [5.694, 3.711, 9.908], [5.288, 6.985, 3.979], [2.135, 4.442, 3.16], [3.309, 1.576, 4.626], [1.04, 6.874, 10.466], [9.549, 8.033, 5.253], [7.184, 3.65, 2.326], [10.208, 4.027, 2.28], [10.577, 9.949, 8.739], [7.161, 9.154, 4.98], [7.367, 10.563, 7.092], [0.676, 2.411, 5.067], [8.825, 1.848, 3.453], [9.809, 5.917, 8.783], [0.805, 7.489, 7.499], [5.257, 4.148, 6.876], [4.658, 0.969, 1.365], [7.755, 5.169, 4.597], [2.922, 4.131, 5.499], [7.313, 1.39, 1.456], [1.614, 4.425, 7.95], [8.055, 6.613, 2.309], [10.605, 5.328, 5.514], [3.14, 9.111, 7.78], [8.595, 8.199, 7.578], [9.578, 0.19, 5.729], [3.227, 6.401, 7.354], [1.408, 3.835, 0.104], [10.574, 2.323, 8.195], [4.893, 1.371, 6.758], [4.861, 4.448, 3.685], [9.043, 3.147, 5.911], [6.603, 2.493, 5.001], [4.282, 6.521, 9.814], [6.138, 8.623, 1.362], [3.072, 7.046, 2.153], [4.645, 9.622, 5.39]], "Sn": [[9.741, 6.617, 6.729], [3.243, 0.181, 6.323], [1.821, 2.634, 9.045], [6.525, 5.481, 3.044], [6.211, 0.385, 5.533], [8.948, 2.639, 1.457], [7.259, 4.051, 6.228], [4.537, 7.606, 0.912], [1.564, 8.204, 1.302], [3.402, 5.857, 3.938]], "Zn": [[6.25, 10.393, 1.84], [8.123, 4.814, 9.017], [0.275, 3.71, 6.651], [9.208, 7.493, 3.473], [0.208, 0.457, 7.196], [4.668, 3.078, 5.177], [8.783, 2.158, 8.83], [3.6, 0.695, 2.92], [9.585, 4.555, 4.078], [10.163, 7.927, 9.222], [1.86, 6.239, 8.81], [7.689, 7.59, 0.662], [4.512, 7.834, 8.297], [4.046, 0.222, 10.321], [1.87, 9.925, 9.139], [5.854, 2.281, 0.501], [1.333, 8.908, 4.102], [10.567, 5.046, 10.304]]}}, "run_times": ["melt and quench on the learned potential PET-MAD-S 1.6 (with VASP's single points, to correct its pressure), 6 runs (101 atoms): 2,052 to 4,662 s each on 16 vCPUs (AMD EPYC, Intel Xeon).", "r²SCAN+rVV10 relaxation in VASP, 6 runs (101 atoms): 604 to 1,335 s each on 16 vCPUs (AMD EPYC, Intel Xeon).", "r²SCAN response to a field in VASP, 4 runs (101 atoms): 1,795 to 3,575 s each on 16 vCPUs (AMD EPYC).", "r²SCAN+rVV10 force constants in VASP, 4 runs (101 atoms): 1,568 to 2,529 s each on 16 vCPUs (AMD EPYC, Intel Xeon).", "r²SCAN+rVV10 elastic constants in VASP, with no result: 2,791 s on 16 vCPUs (AMD EPYC).", "HSE06 levels in VASP, 4 runs (101 atoms): 233 to 358 s each on 16 vCPUs (AMD EPYC, Intel Xeon).", "r²SCAN optical spectrum in VASP, 4 runs (101 atoms): 992 to 1,572 s each on 16 vCPUs (AMD EPYC, Intel Xeon).", "r²SCAN+rVV10 elastic constants in VASP, 5 runs (101 atoms): 2,505 to 3,167 s each on 16 vCPUs (AMD EPYC).", "r²SCAN response to a field in VASP (again, by damped steps, as the Born charges had missed their sum rule) (101 atoms): 4,032 s on 16 vCPUs (Intel Xeon)."]}